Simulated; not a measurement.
{"formula": "Ca3LaRh8", "space_group": "R3m", "property": "Bader charges", "method": {"name": "r²SCAN, with Bader's analysis of the density", "program": "our DFT code", "known_error": "In our tests on over 100 crystals, our DFT code's and VASP's mean charges of an element differed by 0.01 e in the median, and by about 0.3 e at most, in perchlorates, where our DFT code's match a calculation with all the electrons."}, "notes": ["A Bader charge is not an oxidation state: in a salt it's usually smaller, and in an alloy it also counts how the atoms share the space.", "Our own script averages the atoms' charges, and gives any maximum of the density on a bond between two like atoms of a non-metal or metalloid to those atoms.", "Electrons between the atoms, as in an electride, count as an atom's unless the density has a maximum there."], "structure": {"cell": {"a": 5.342, "c": 26.12}, "sites": [["Ca", "3a", 0, 0, 0], ["Ca", "3a", 0, 0, 0.1231], ["Ca", "3a", 0, 0, 0.4955], ["La", "3a", 0, 0, 0.6224], ["Rh", "3a", 0, 0, 0.3105], ["Rh", "3a", 0, 0, 0.8101], ["Rh", "9b", 0.1664, 0.8336, 0.394], ["Rh", "9b", 0.1667, 0.8333, 0.893]], "relaxed_in": "r²SCAN", "starting_structure": "a calculated one from the Alexandria database"}, "values": {"mean_charges_e": {"Ca": 1.34, "La": 1.43, "Rh": -0.68}, "mean_basin_volumes_Å3": {"Ca": 12.6, "La": 19.8, "Rh": 19.7}}, "ground_state": {"method": "r²SCAN", "program": "our DFT code", "energy_above_hull_meV_per_atom": 4, "magnetic_order": "none"}, "run_times": {"this_property": ["Our DFT code, r²SCAN single point with Bader charges (12 atoms, 500 k-points): 48 s on 4 vCPUs (AMD EPYC)."]}}